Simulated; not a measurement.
{"formula": "CaScZn10", "space_group": "Pmmm", "property": "plasma frequency and Fermi velocity", "method": {"name": "r²SCAN", "program": "The DFT code and BoltzTraP2 26.3.1", "known_error": "In our tests on 28 metals, its plasma frequencies missed the measured ones by 13% in the median and were mostly too high, most of all in the magnets Fe and FeSn, at 1.7 and 2.6 times the measured."}, "notes": ["BoltzTraP2 interpolated the bands from 3278 irreducible k-points. The sums over the Fermi surface are at 300 K, without spin–orbit coupling. The plasma frequency is Drude's, unscreened. All electrons are taken to have one mean free path λ, which isn't calculated. Correlations that make electrons heavier are left out."], "values": {"plasma_frequency_eV": 5.07, "rms_fermi_velocity_1e5_m_per_s": 7.13, "resistivity_times_mean_free_path_1e-16_ohm_m2": 14.5, "lowest_plasma_frequency_eV": 4.42, "highest_plasma_frequency_eV": 5.8, "resistivity_times_mean_free_path_along_best_axis_1e-16_ohm_m2": 12.1, "resistivity_times_mean_free_path_along_worst_axis_1e-16_ohm_m2": 17.6}, "structure": {"cell": {"a": 4.141, "b": 5.222, "c": 9.041}, "sites": [["Ca", "1a", 0, 0, 0], ["Sc", "1g", 0, 0.5, 0.5], ["Zn", "1d", 0.5, 0, 0.5], ["Zn", "1f", 0.5, 0.5, 0], ["Zn", "2q", 0, 0, 0.3393], ["Zn", "2r", 0, 0.5, 0.1733], ["Zn", "4v", 0.5, 0.2549, 0.2579]], "relaxed_in": "r²SCAN", "starting_structure": "a calculated one from the Alexandria database"}, "ground_state": {"method": "r²SCAN", "program": "dft", "energy_above_hull_meV_per_atom": 14, "magnetic_order": "none"}, "notes_on_the_results": {"notes": ["The plasma frequency is 5.80 eV along a, 4.90 along b and 4.42 along c, with a root mean square of 5.07. On their own k-mesh, these sums have 0.32 states per eV and atom at the Fermi level.", "The resistivity times λ is 12.1 × 10⁻¹⁶ Ω m² along a, 14.8 along b and 17.6 along c, with a harmonic mean of 14.5."]}, "run_times": {"this_property": ["r²SCAN single point with band energies, 14 runs (12 atoms, 252 k-points): from 12 s (bands at 80 k-points) to 29 s (bands at 320 k-points) on 16 vCPUs (AMD EPYC), summing to 5.1 min.", "BoltzTraP2, band interpolation and Boltzmann transport, 4 runs (12 atoms): from 7 s (6 bands, 80 irreducible k-points) to 14 s (7 bands, 1,215 irreducible k-points) on 4 vCPUs (AMD EPYC), summing to 39 s.", "BoltzTraP2, band interpolation and Boltzmann transport (12 atoms, 7 bands, 3,278 irreducible k-points): 40 s on 32 vCPUs (AMD EPYC).", "Together these used 1.8 vCPU-hours."]}}